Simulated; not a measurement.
{"formula": "Ca2SbO2Se2", "space_group": "C2/m", "property": "electric field gradients and quadrupole couplings", "method": {"name": "r²SCAN", "program": "dft", "known_error": "In our tests on 74 crystals, 83 quadrupole couplings of various elements lay typically 10% from the measured ones, and within 25% four times in five, though small ones can be far off."}, "notes": ["The gradients are for atoms at rest. Vzz is the tensor's principal value of largest size. A coupling is the size of eQVzz/h, for the isotope's tabulated quadrupole moment Q (Stone, IAEA, INDC(NDS)-0833, 2021).", "Spin–orbit coupling is left out, which can move the gradients at and beside Sb. In our tests it moved some heavy elements' by next to nothing, and Bi's in Bi₂Se₃ by over half."], "caution": "Some of these results are doubtful; see the notes after them.", "values": {"sites": {"Ca": {"Vzz_1e21_V_per_m2": 3.17, "asymmetry": 0.97, "isotope": "43Ca", "quadrupole_coupling_size_MHz": 3.13, "highest_NQR_line_MHz": 0.602}, "Sb": {"Vzz_1e21_V_per_m2": -6.56, "asymmetry": 0.75, "Vzz_axis": "towards a neighbouring O", "isotope": "121Sb", "quadrupole_coupling_size_MHz": 86.2, "highest_NQR_line_MHz": 23.7}, "O": {"Vzz_1e21_V_per_m2": 6.43, "asymmetry": 0.05, "isotope": "17O", "quadrupole_coupling_size_MHz": 3.98, "highest_NQR_line_MHz": 1.19}, "Se": {"Vzz_1e21_V_per_m2": -23.5, "asymmetry": 0.47}}}, "structure": {"cell": {"a": 12.221, "b": 3.776, "c": 7.177, "beta": 121.93}, "sites": [["Ca", "4i", 0.1959, 0, 0.7611], ["Sb", "2a", 0, 0, 0], ["O", "4i", 0.1908, 0, 0.0796], ["Se", "4i", 0.445, 0, 0.6797]], "relaxed_in": "r²SCAN", "starting_structure": "a calculated one from the Alexandria database"}, "ground_state": {"method": "r²SCAN", "program": "dft", "energy_above_hull_meV_per_atom": 131, "magnetic_order": "none"}, "notes_on_the_results": {"notes": ["By Löwdin's projections, Sb's p orbital along the axis of Vzz holds 0.62 electrons, and the two across it 0.77 each on average. These counts move charge from anions to cations, so they compare only between sites with like neighbours, and to about 0.03 electron. In our tests an imbalance of under 0.2 electron followed the gradient poorly.", "At Ca, O and Se, a coarser mesh of k-points may change the gradient by up to a quarter, or by 0.04 × 10²¹ V/m² where it is small.", "Where the asymmetry is near 1, Vzz's sign and axis say little."]}, "run_times": {"this_property": ["r²SCAN single point with electric field gradients, 2 runs (7 atoms): 12 s (1,458 k-points) and 26 s (3,024 k-points) on 16 vCPUs (AMD EPYC).", "r²SCAN single point (7 atoms, 675 k-points): 10 s on 16 vCPUs (AMD EPYC).", "Together these used 13 vCPU-minutes."]}}